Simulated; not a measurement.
{"formula": "MgSn(BO3)2", "space_group": "R-3", "property": "vacancy", "of": {"defect": "O vacancy", "charge": 0}, "method": {"name": "r²SCAN supercell, relaxed in a fixed cell", "program": "our DFT code", "known_error": "In 25 pure metals the vacancy's energy was 0.3 eV from the measured one on average and up to 1.1 eV off, and O's in twelve oxides 0.8 eV and up to 1.9; no alloy or metallic compound was checked, and of magnetic compounds only two oxides, whose O vacancies were 0.3 and 0.9 eV too high."}, "notes": ["It is in a supercell of 130 atoms that repeats every 11.0 Å.", "In the compound the chemical potential of O is at most its element's, and wherever it is lower, the vacancy costs less by as much.", "Only the neutral defect was calculated, though in a crystal with a gap a charged one may cost less.", "The values leave out spin–orbit coupling.", "The remaining notes are on the crystal's structure and ground state.", "The gap in r²SCAN is typically 20 to 30% too narrow, by our tests."], "values": {"formation_energy_with_its_atom_put_in_its_element_eV": 5.67, "the_same_with_no_atom_moved_eV": 6.4, "element_as": "O₂ molecules", "change_of_net_moment_muB": 0.0}, "structure": {"cell": {"a": 4.715, "c": 14.937}, "sites": [["Mg", "3a", 0, 0, 0], ["Sn", "3b", 0, 0, 0.5], ["B", "6c", 0, 0, 0.248], ["O", "18f", 0.0024, 0.2932, 0.2485]], "relaxed_in": "r²SCAN", "starting_structure": "a calculated one from the Materials Project"}, "ground_state": {"method": "r²SCAN", "program": "our DFT code", "energy_above_hull_meV_per_atom": 0, "magnetic_order": "none"}, "repeats": [{"of": "a vacancy", "report": ["Vacancy of O, by VASP in r²SCAN, with the atoms where our DFT code left them: 5.66 eV, against O₂ molecules. VASP was run without spin, since the first relaxation ended with no moment, so it doesn't check the moment.", "It ran on the relaxation's k-points, where it gave 5.66 eV, and takes the first calculation's correction for finer ones. Its own bands weren't checked for crowding by electrons or holes.", "The repeat keeps the first calculation's atoms and supercell, so it doesn't show whether a lower form was missed, or test the supercell's size."]}], "notes_on_the_results": {"notes": ["Relaxing moves the nearest atom, B, by 0.09 Å inwards. The only distance that shortens by 0.4 Å or more, to under 3.6 Å, is B–Sn, from 2.98 to 2.49 Å.", "The crystal's gap in r²SCAN is 4.68 eV, and the vacancy leaves 2.0 electrons in it, about 1.2 eV above the valence band.", "A learned potential (PET-OMat) gave DFT its first guess, and found no other low minimum by pushing the atoms around this vacancy."]}, "run_times": {"this_property": ["The learned potential PET-OMat, relaxations of a supercell with a vacancy (129 atoms, 1 defect position): 2.1 min on 16 vCPUs (AMD EPYC).", "Our DFT code, r²SCAN relaxation in a fixed cell, 2 runs (2×2×2 k-mesh, 5 steps): 32 s (130 atoms) and 43 s (129 atoms) on 16 vCPUs (AMD EPYC).", "Our DFT code, r²SCAN single point, 4 runs (129 atoms): from 31 s (2×2×2 k-mesh) to 86 s (3×3×3 k-mesh) on 16 vCPUs (AMD EPYC), summing to 3.9 min.", "Our DFT code, r²SCAN single point, 2 runs (10 atoms): 10 s (104 k-points) and 24 s (351 k-points) on 4 vCPUs (AMD EPYC).", "Together these used 2.0 vCPU-hours.", "Its runs, timed or not, include those on the perfect crystal, but not any shared ones behind its element's energy."]}}